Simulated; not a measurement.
{"formula": "Y", "space_group": "P6_3/mmc", "property": "relaxed structure and ground state", "method": {"name": "vdW-DF2", "program": "VASP 6.6.1", "in_general": "The crystal is relaxed with density functional theory in VASP, a plane-wave PAW code, using vdW-DF2, a nonlocal van der Waals functional, with spin. DFT starts from a learned potential's guess (PET-MAD or PET-OMat) where that lies near the starting structure, and from the starting structure too where the guess goes far. A few collinear magnetic orders are tried wherever a moment survives, and the relaxation keeps the starting symmetry unless such an order lowers it. All this is at 0 K, for perfectly ordered crystals, without zero-point energy, spin–orbit coupling or a Hubbard U. VASP gives the energies, forces and stresses, and our own optimiser moves the atoms and the cell, with the stress corrected for the finite cutoff."}, "structure": {"cell": {"a": 3.683, "c": 5.728}, "sites": [["Y", "2c", "1/3", "2/3", 0.25]], "relaxed_in": "vdW-DF2", "starting_structure": "a measured one from the Crystallography Open Database", "before_relaxation": {"space_group": "P6_3/mmc", "cell": {"a": 3.651, "c": 5.747}, "sites": [["Y", "2c", "1/3", "2/3", 0.25]]}}, "values": {"volume_Å3_per_atom": 33.64, "density_g_per_cm3": 4.39, "formation_energy_eV_per_atom": 0.0, "band_gap_eV": 0.0, "magnetic_order": "none"}, "measured": ["Measured at an unlisted temperature: a = 3.647 Å and c = 5.731 Å (Spedding et al., Acta Crystallographica, 1956; COD 9010984). The relaxed volume is 1.9% larger.", "The calculation began from the structure of COD 1539818 (Journal of Nuclear Materials 2, 209, 1960)."], "notes_on_the_results": {"notes": ["Relaxed Y: space group P6_3/mmc, 2 atoms in the primitive cell, 33.64 Å³ per atom, 4.39 g/cm³", "Neighbours: Y has 12 Y (6 at 3.57 and 6 at 3.68 Å) [anticuboctahedron].", "Formation energy: 0.000 eV per atom, from hcp Y (space group P6_3/mmc).", "Magnetism: no moments. No lower state came from starting with parallel or opposed spins. The first, coarse run had moments, which died in the relaxation.", "Band gap (vdW-DF2): none, so it is a metal. The density of states at the Fermi level, averaged over about 0.1 eV, is 2.13 per eV per atom."]}, "run_times": {"this_calculation": ["VASP, vdW-DF2 single point, 6 runs (light settings): from 19 s (2 atoms, 75 k-points, spin-polarised) to 2.8 min (4 atoms, 350 k-points, spin-polarised) on 16 vCPUs, summing to 11 min.", "The learned potential PET-OMat, finite-difference Hessian to precondition DFT's relaxation, 3 runs (2 atoms): 9 to 10 s each on 4 vCPUs (AMD EPYC), summing to 29 s.", "VASP, vdW-DF2 relaxation, 3 runs (2 atoms): from 2.6 min (847 k-points, spin-polarised, 5 steps) to 3.3 min (2,250 k-points, 4 steps) on 16 vCPUs (AMD EPYC), summing to 9.0 min.", "VASP, vdW-DF2 single point with band energies (2 atoms, 847 k-points, bands at 138 k-points): 57 s on 16 vCPUs (AMD EPYC).", "Together these used 5.5 vCPU-hours."]}}